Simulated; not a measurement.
{"reaction": "PBr2 → PBr + Br", "what": "Loss of Br from phosphorus dibromide as a radical, in the gas", "about": "Each species is calculated as one uncharged molecule in vacuum, in its lowest form found, whatever its form in a real solid, liquid or vapour. Molecules are chosen to fill series, and some have never been made.", "series": ["Loss of Br from MBr2 as a radical, in the gas", "Loss of X from PX2 as a radical, in the gas", "Loss of Br from PBrₙ as a radical, in the gas"], "method": {"program": "The DFT code, in Gaussian basis sets, with all electrons and scalar relativity (X2C).", "structures": "Shapes, conformers and spins were searched with the learned potential OrbMol-v2. The lowest few of each spin were then relaxed in PBE0-D3(BJ), which also gave the harmonic vibrations. That used x2c-TZVPPall on C and H, and the energies' basis on other atoms.", "energies": "Single points on those structures, each with a search for lower electronic states, in x2c-TZVPPall (quadruple zeta from K on) with added diffuse functions, and with no counterpoise correction. Open shells are unrestricted, and so is a singlet where that lowers it. Each species has the spin that is lowest in ωB97M-V, which is the main method. ωB97M(2) is a double hybrid.", "CCSD(T)": "On restricted Hartree–Fock orbitals, in x2c-TZVPPall, plus MP2's change on going to x2c-QZVPPall with added diffuse functions. Hf to Hg instead have cc-pwCVTZ-PP and cc-pwCVQZ-PP, with core potentials. The valence is correlated, with any shells just under it, and the rest is frozen. It isn't extrapolated to a complete basis.", "thermal_terms": "An ideal gas at 1 bar, of rigid rotors with PBE0-D3(BJ)'s unscaled harmonic vibrations. The entropy of modes under about 100 cm⁻¹ is damped by Grimme's formula. Only one conformer counts, so entropies and free energies of floppy molecules are rough. All the methods share these terms, and the spin–orbit shift.", "charges_and_bond_orders": "Intrinsic charges and spin populations come from the DFT code's own form of intrinsic atomic orbitals, and bond orders are Wiberg–Mayer indices in similar orbitals.", "spin_orbit_coupling": "Only degenerate radicals' first-order lowering is counted, from their PBE0 orbitals, or for a free atom from the DFT code's built-in PBE atom."}, "check_against_measurements": "On 36 measured main-group bond enthalpies (nearly all to H, halogens or alkyls, and none of them to Ga or In), ωB97M-V is off by a mean of 10 kJ/mol (3.1%), and passes the marks that were set beforehand. Its changes between like molecules are 18% off, and 40 of the 40 clear ones have the right sign. The other methods' mean errors are PBE0-D3(BJ) 4.7% on 39, r²SCAN-D4 5.4% on 39, ωB97M(2) 3.3%, CCSD(T) 3.3% on 38. Cases that the two ωB97M functionals were probably fitted to don't count for those.", "check_of_the_search": "Of 139 random reactions that were searched again, with 2.5 times the effort and other random starts, 0 of 263 species and 2 of 32 saddles came out over 4 kJ/mol lower. The largest fall in a barrier was 41 kJ/mol (13%). The reaction enthalpies moved by a mean of 0.1 kJ/mol (0.04%). That leaves out 1 whose repeat hadn't ended.", "products_less_reactants": {"enthalpy_at_298_K_kJ_per_mol": {"ωB97M-V": 258.1, "PBE0-D3(BJ)": 267.5, "r²SCAN-D4": 268.9, "ωB97M(2)": 258.5, "CCSD(T)": 251.9}, "agreement": "The 5 values agree on its sign. They span 17 kJ/mol, or 7% of ωB97M-V's.", "its_parts_kJ_per_mol": {"ωB97M-V electronic energy": 274.3, "spin–orbit shift": -15.6, "PBE0-D3(BJ) zero-point energy": -3.1, "heating to 298 K": 2.5}, "PBE0-D3(BJ)_entropy_at_298_K_J_per_mol_K": 113, "ωB97M-V_Gibbs_energy_at_1_bar_kJ_per_mol": {"298 K": 224, "500 K": 201, "700 K": 178}, "D3(BJ)_dispersion's_part_of_PBE0's_value_kJ_per_mol": 6.1}, "the_broken_bond_in_PBE0-D3(BJ)": {"ligand": "Br", "distances_Å": {"P–Br": 2.199}, "bond_order": 1.1, "relaxed_force_constant_N_per_m": 222, "ligand's_intrinsic_charge_e": -0.14, "ligand's_Bader_charge_e": -0.36, "electronic_energy_to_part_the_unrelaxed_fragments_kJ_per_mol": 284, "their_relaxation_afterwards_kJ_per_mol": {"the rest": -1, "the ligand": 0}}, "ceilings_on_the_rate": {"method": "A rough ceiling, as no path was searched: the equilibrium constant, times the rate at which the two products would rejoin if every collision of hard spheres 5 Å across did so, and at most kT/h. A barrier to rejoining, a change of spin or the need to line up makes the real rate lower, perhaps by powers of ten. It's the forward rate alone, in the high-pressure limit, so a small molecule at a reactor's pressure can be far slower, and a surface far faster. The rates aren't checked against measurements, and an error of 10 kJ/mol changes one 8-fold at 300 °C. The methods share their entropies, whose error can be tenfold too, and isn't in the spread.", "200 °C": {"log10_of_the_rate_per_s": {"ωB97M-V": -12.8, "PBE0-D3(BJ)": -13.9, "r²SCAN-D4": -14.0, "ωB97M(2)": -12.9, "CCSD(T)": -12.1}, "spread_across_methods_in_powers_of_ten": 1.9, "in_ωB97M-V": {"set_by": "the products' parting", "ΔH_kJ_per_mol": 258, "log10_of_the_prefactor_of_exp(−ΔH/RT)_per_s": 15.7}}, "300 °C": {"log10_of_the_rate_per_s": {"ωB97M-V": -7.9, "PBE0-D3(BJ)": -8.7, "r²SCAN-D4": -8.9, "ωB97M(2)": -7.9, "CCSD(T)": -7.3}, "spread_across_methods_in_powers_of_ten": 1.5, "in_ωB97M-V": {"set_by": "the products' parting", "ΔH_kJ_per_mol": 258, "log10_of_the_prefactor_of_exp(−ΔH/RT)_per_s": 15.7}}, "400 °C": {"log10_of_the_rate_per_s": {"ωB97M-V": -4.4, "PBE0-D3(BJ)": -5.1, "r²SCAN-D4": -5.2, "ωB97M(2)": -4.4, "CCSD(T)": -3.9}, "spread_across_methods_in_powers_of_ten": 1.3, "in_ωB97M-V": {"set_by": "the products' parting", "ΔH_kJ_per_mol": 259, "log10_of_the_prefactor_of_exp(−ΔH/RT)_per_s": 15.7}}}, "species": [{"species": "PBr2", "name": "phosphorus dibromide", "formula": "Br2P", "spin": "doublet", "⟨S²⟩_in_ωB97M-V": 0.753, "starts_relaxed": {"by the learned potential": 8, "by DFT, until clearly higher": 3}, "in_PBE0-D3(BJ)": {"bonds_to_the_centre": [{"ligand": "Br", "count": 2, "distances_Å": {"P–Br": 2.199}, "bond_order": 1.1, "relaxed_force_constant_N_per_m": 222, "ligand's_intrinsic_charge_e": -0.14}], "angles_degrees": {"Br–P–Br": [103]}, "centre's_charge_e": {"intrinsic": 0.27, "Bader": 0.72}, "centre's_intrinsic_spin_population": 0.84, "dipole_moment_D": 0.37, "highest_filled_level_eV": -6.59, "orbital_gap_eV": 3.29, "zero_point_energy_kJ_per_mol": 5.8, "entropy_at_298_K_J_per_mol_K": 310, "strongest_harmonic_infrared_bands_[cm⁻¹,km/mol]": [[418, 121]], "atoms_Å": "P 0.000 0.000 0.000; Br -0.690 -0.315 2.063; Br 1.830 -1.213 -0.109"}}, {"species": "PBr", "name": "phosphorus monobromide", "formula": "BrP", "spin": "triplet", "⟨S²⟩_in_ωB97M-V": 2.005, "spins_tried": ["singlet", "triplet"], "starts_relaxed": {"by the learned potential": 18, "by DFT, until clearly higher": 2}, "in_PBE0-D3(BJ)": {"bonds_to_the_centre": [{"ligand": "Br", "count": 1, "distances_Å": {"P–Br": 2.171}, "bond_order": 1.27, "relaxed_force_constant_N_per_m": 256, "ligand's_intrinsic_charge_e": -0.09}], "centre's_charge_e": {"intrinsic": 0.09, "Bader": 0.39}, "centre's_intrinsic_spin_population": 1.83, "dipole_moment_D": 0.28, "highest_filled_level_eV": -6.84, "orbital_gap_eV": 3.91, "zero_point_energy_kJ_per_mol": 2.6, "entropy_at_298_K_J_per_mol_K": 248, "strongest_harmonic_infrared_bands_[cm⁻¹,km/mol]": [[441, 38]], "atoms_Å": "P 0.000 0.000 0.000; Br 1.427 -0.411 -1.585"}}, {"species": "Br", "name": "bromine atom", "formula": "Br", "smiles": "[Br]", "spin": "doublet", "⟨S²⟩_in_ωB97M-V": 0.752}], "run_times": ["search over shapes, conformers and spins, with the learned potential OrbMol-v2, 2 runs (2 to 3 atoms): 12 s each on 4 vCPUs (AMD EPYC).", "PBE0-D3(BJ) relaxations and vibrations, in the DFT code, 3 runs (1 to 3 atoms): 7 to 142 s each on 4 vCPUs (AMD EPYC, Intel Xeon).", "single points in four functionals, with PBE0's charges and bond orders, in the DFT code, 3 runs (1 to 3 atoms): 12 to 39 s each on 4 vCPUs (AMD EPYC, Intel Xeon).", "CCSD(T) in a triple-zeta basis, and MP2 in a quadruple-zeta one, in the DFT code (3 atoms): 26 s on 8 vCPUs (AMD EPYC).", "CCSD(T) in a triple-zeta basis, and MP2 in a quadruple-zeta one, in the DFT code, 2 runs (1 to 2 atoms): 4 to 7 s each on 4 vCPUs (AMD EPYC).", "PBE0-D3(BJ) single points of the two unrelaxed fragments, in the DFT code (2 atoms): 9 s on 4 vCPUs (AMD EPYC)."]}